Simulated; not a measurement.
{"step": "AlH3F* → AlH3* + F*", "face": "W(110)", "about": "Part of a network of reactions for the thermal atomic layer deposition of W on itself. The slab was cut from the crystal at rev-vdW-DF2's lattice (a = 3.172 Å), and is 6.7 Å thick, with its lowest 50% of atoms held. In rev-vdW-DF2's tests of this slab with Cl, CO and an adatom, a finer k-mesh than the energies' moved an energy of adsorption by up to 0.04 eV (2.1%), a wider cell (where the site was the same) by 0.010 eV (0.5%), and more held layers by 0.02 eV (0.8%), where the percentages are of those energies' mean size.", "method": "Plane-wave PAW DFT in our DFT code. rev-vdW-DF2 made the structures and vibrations, from starts that learned potentials proposed, and r²SCAN+rVV10, optB88-vdW and RPBE are single points on those structures. optB88-vdW is close kin to rev-vdW-DF2, so their agreement shows little, and RPBE has no dispersion, so it binds large fragments too weakly. A star marks what is adsorbed. Each fragment is alone in its cell on a clean face, where a film that grows is crowded and rough. Energies are electronic, with no zero-point energy unless they say so. The slab is W64, with its lowest 32 atoms held, in a cell of 1.14 nm² by 22.5 Å, with a dipole correction. Its k-mesh is 3×3 for structures and 3×3 for energies, which are extrapolated from a Gaussian smearing of 0.2 eV. Each energy had a search for lower electronic states. rev-vdW-DF2's also tested for a magnet, and the other methods have spin only where it found one. Wavenumbers are with the slab held still, so by the reduced mass the stretch of a bond to one of its atoms is too low, by up to about half where that atom is much the lighter. Reactants and products are each at their lowest found, and apart, from runs that aren't among those timed here. Atoms count as bonded within 1.22 times the sum of their covalent radii plus 0.1 Å, and hollows of different stacking aren't told apart.", "search": "The learned potential PET-MAD began 18 scans and 40 guesses with the bonds half made, and refined the lowest, which it also tried at 24 other places. Another learned potential climbed from 32 copies of the lowest tops. DFT tried 4 of the lowest paths, and a lower one may exist. Moves between sites and conformers are taken to be faster than the step. One calculator jumped between all these structures, which is the likely cause of any warning on its trajectory's energy.", "known_errors": ["Against 15 barriers of small molecules on Ru, Rh, Ir and NiAl, derived from measurements (three are those of functionals that match molecular beams, one of them RPBE), the mean absolute error was 0.41 eV (46% of the mean size) in rev-vdW-DF2, 0.50 (55%) in r²SCAN+rVV10, 0.35 (39%) in optB88-vdW and 0.16 (18%) in RPBE. On average rev-vdW-DF2 put the 7 from the gas 0.56 eV (77%) too low, the 5 splittings on the surface 0.29 eV (31%) too low and the 3 recombinations 0.28 eV (22%) too high. In rev-vdW-DF2, 29 differences between them of over 0.2 eV (0.87 on average) were 58% off, and 86% had the right sign. So rev-vdW-DF2 missed our pass mark (0.2 eV and 25%, with differences under 50% off and 85% right in sign). RPBE met it. Trends between faces are barely tested. No measured case had a halogen, a precursor or a large ligand, or was on Mo or a silicide.", "In all 26 whole reactions that were checked against tabulated enthalpies (of metal halides, carbonyls and RuO₄), all four methods put the way from the gaseous precursor to the film too far uphill, by a mean 1.6 to 1.9 eV a molecule (47% to 57% of the mean size). Their spread doesn't show this error, and how it's shared among the steps is unknown.", "A random 162 steps were searched again on PET-MAD alone, about three times as hard and from another seed. In rev-vdW-DF2 its top was over 0.1 eV lower (about 14% of a typical barrier) in 24, and that much higher in 11. Only 10 of the lower ones were converged saddles that lead to the products, and those were at most 0.5 eV lower.", "As a test of the program alone, VASP made r²SCAN+rVV10 single points on the same structures for 1099 steps of smaller fragments without spin. Its barriers differed from our DFT code's by a mean 0.004 eV (0.6% of their mean size), and by at most 0.03."], "outcome": "The top is a saddle that was converged on DFT's forces, with a negative curvature along its mode. DFT relaxations from its two sides gave the structures before and after it. Those could stop at 0.05 eV/Å, so either may be a shelf and no true minimum.", "top_above_the_reactants_eV": {"rev-vdW-DF2": 1.08, "r²SCAN+rVV10": 1.16, "optB88-vdW": 1.07, "RPBE": 1.18, "range": "0.11 eV, 10% of their mean size (0.09 eV without RPBE)"}, "reaction_energy_eV": {"rev-vdW-DF2": 0.96, "r²SCAN+rVV10": 1.0, "optB88-vdW": 0.95, "RPBE": 1.09, "range": "0.14 eV, 14% of their mean size (0.05 eV without RPBE)", "signs": "agree"}, "rates": {"about": "By transition-state theory, at kT/h over the highest in free energy of the top and the two sides, with no tunnelling, diffusion or count of equivalent paths. Where two fragments meet, a constant is per site, and is to be multiplied by both coverages. The adsorbate's atoms vibrate harmonically on a rigid slab, with imaginary modes and those under 50 cm⁻¹ raised to that, which understates the entropy of what is loosely bound.", "°C": [200, 300, 400], "forward": {"rev-vdW-DF2_zero_point_change_to_the_top_eV": -0.05, "rev-vdW-DF2_prefactor_over_the_top_at_300_°C_per_s": "4.1e+12", "log10_rate_constant_per_s": {"rev-vdW-DF2": [1.5, 3.5, 4.9], "r²SCAN+rVV10": [0.7, 2.8, 4.3], "optB88-vdW": [1.7, 3.6, 5.0], "RPBE": [0.4, 2.6, 4.1], "range": [1.3, 1.0, 0.9], "range_without_RPBE": [1.0, 0.8, 0.7]}}, "backward": {"rev-vdW-DF2_zero_point_change_to_the_top_eV": 0.0, "rev-vdW-DF2_prefactor_over_the_top_at_300_°C_per_s": "2.3e+12", "log10_rate_constant_per_s": {"rev-vdW-DF2": [11.0, 11.2, 11.4], "r²SCAN+rVV10": [10.7, 11.0, 11.2], "optB88-vdW": [11.1, 11.3, 11.5], "RPBE": [11.4, 11.5, 11.7], "range": [0.7, 0.5, 0.5], "range_without_RPBE": [0.4, 0.3, 0.3]}}}, "in_rev-vdW-DF2": {"apart": {"AlH3F*": "Al to 3 W; H to 1 W (×3)", "AlH3*": "Al to 3 W; H to 1 W (×2)", "F*": "F to 2 W"}, "along_the_path": {"before": {"eV_against_the_top_on_the_structures_mesh": -0.46, "parting_Al1–F2_Å": 1.82, "bonded": "Al to 3 W; F to 1 W; H to 1 W (×2)"}, "top": {"eV_against_the_top_on_the_structures_mesh": 0.0, "parting_Al1–F2_Å": 3.49, "bonded": "Al to 3 W; F to 1 W; H to 1 W (×2)"}, "after": {"eV_against_the_top_on_the_structures_mesh": -0.15, "parting_Al1–F2_Å": 3.85, "bonded": "Al to 3 W; F to 2 W; H to 1 W (×2)"}}, "at_the_top": {"bonds_to_the_slab_Å": {"Al1–W(s)": [2.69, 2.7, 2.81], "F2–W(s)": [1.97], "H4–W(s)": [1.82], "H5–W(s)": [1.82]}, "own_bonds_Å": {"Al1–H3": 1.58, "Al1–H4": 1.83, "Al1–H5": 1.83}, "bader_charge_e": -0.81, "bader_charges_e": {"Al1": 1.73, "F2": -0.69, "H3": -0.68, "H4": -0.58, "H5": -0.59}, "work_function_eV": {"clean": 5.02, "with_it": 5.2}, "d_band_centre_of_the_bonded_atoms_when_clean_eV": 0.0, "largest_move_of_a_slab_atom_Å": 0.11, "wavenumbers_cm-1": "95i 110 119 185 298 327 387 412 481 518 983 993 1563 1576 1898", "structure_Å": "Al1 0.00 0.00 2.19; F2 -2.64 2.26 1.90; H3 0.14 -0.10 3.76; H4 0.18 1.79 1.84; H5 -1.64 -0.75 1.85; W(s) -1.33 -1.03 0.07; W(s) 1.44 -1.05 0.02; W(s) 0.53 1.57 0.06; W(s) -2.23 1.56 0.11"}}, "run_times": ["a search for a fragment's poses with the learned potential PET-MAD (69 atoms): 139 s on 16 vCPUs (AMD EPYC).", "a search for a step's saddles with the learned potential PET-MAD (69 atoms): 994 s on 16 vCPUs (Intel Xeon).", "rev-vdW-DF2 search for a saddle and its ends in our DFT code, with the learned potential PET-MAD choosing the steps, 2 runs (69 atoms): 905 to 3,503 s each on 16 vCPUs (AMD EPYC, Intel Xeon).", "rev-vdW-DF2 relaxation of a slab in our DFT code (64 atoms): 78 s on 16 vCPUs (Intel Xeon).", "rev-vdW-DF2 single point on a slab in our DFT code, with a search for lower electronic states, 3 runs (64 to 69 atoms): 35 to 1,160 s each on 16 vCPUs (AMD EPYC, Intel Xeon).", "r²SCAN+rVV10 single point on a slab in our DFT code, with a search for lower electronic states, 2 runs (64 to 69 atoms): 180 to 196 s each on 16 vCPUs (AMD EPYC, Intel Xeon).", "optB88-vdW single point on a slab in our DFT code, with a search for lower electronic states, 2 runs (64 to 69 atoms): 75 to 90 s each on 16 vCPUs (AMD EPYC, Intel Xeon).", "RPBE single point on a slab in our DFT code, with a search for lower electronic states, 2 runs (64 to 69 atoms): 36 to 74 s each on 16 vCPUs (AMD EPYC, Intel Xeon).", "searches for saddles and their ends with a learned potential, and not DFT (69 atoms): 18 s on one shared H100.", "rev-vdW-DF2 force constants of an adsorbate by finite differences in our DFT code (69 atoms): 1,012 s on 16 vCPUs (Intel Xeon)."]}